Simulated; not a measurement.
{"formula": "NaBa4Ru3O12", "space_group": "P6_3mc", "property": "relaxed structure and formation energy", "method": {"name": "r²SCAN", "program": "dft", "known_error": "On oxides and halides in our tests, it missed measured formation enthalpies by 0.07 eV per atom and volumes by 1% on average. Its competing phases and elements may have used any of our builds. Put on one zero, their energies agreed within 0.13 meV per atom in nine of ten, but about one magnetic run in fifty ended in another state."}, "notes": ["A learned potential took the relaxation's first steps, and DFT finished it. No distortion of lower symmetry was looked for, except any that an order of spins or orbitals brings, so the crystal may be unstable against one.", "The hull is built from a list of measured and predicted phases of these elements, in the same method. Most of those were relaxed by a learned potential and then loosely by DFT, which in a few left the potential's cell as it was.", "In our tests the cohesive energies of 22 transition metals missed by 0.4 eV per atom on average, and a compound carries its elements' errors in proportion.", "A label such as Ba1 counts that element's sites, in the structure's order.", "The formation energy is relative to bcc Na, bcc Ba, hcp Ru and O₂ molecules.", "Our list of phases has no other structure of this formula, so none was compared.", "The calculation leaves out spin–orbit coupling, which is strong on Ru, and can change or remove the moments, and with them the order and any gap.", "r²SCAN can choose the wrong magnetic order, or give one to a crystal that really has none."], "caution": "Some of these results are doubtful; see the notes after them.", "structure": {"cell": {"a": 5.802, "c": 19.269}, "sites": [["Na", "2b", "1/3", "2/3", -0.0012], ["Ba", "2a", 0, 0, 0.0562], ["Ba", "2b", "1/3", "2/3", 0.1851], ["Ba", "2b", "1/3", "2/3", 0.4371], ["Ba", "2b", "1/3", "2/3", 0.8118], ["Ru", "2a", 0, 0, 0.2372], ["Ru", "2a", 0, 0, 0.3766], ["Ru", "2b", "1/3", "2/3", 0.6211], ["O", "6c", 0.1501, 0.8499, 0.3031], ["O", "6c", 0.1568, 0.8432, 0.9279], ["O", "6c", 0.1646, 0.8354, 0.6834], ["O", "6c", 0.4868, 0.5132, 0.5675]], "relaxed_in": "r²SCAN", "before_relaxation": {"source": "a measured one from the Crystallography Open Database", "space_group": "P6_3mc", "cell": {"a": 5.801, "c": 19.205}, "sites": [["Na", "2b", "1/3", "2/3", 0], ["Ba", "2a", 0, 0, 0.0565], ["Ba", "2b", "1/3", "2/3", 0.1863], ["Ba", "2b", "1/3", "2/3", 0.4339], ["Ba", "2b", "1/3", "2/3", 0.8107], ["Ru", "2a", 0, 0, 0.2382], ["Ru", "2a", 0, 0, 0.3763], ["Ru", "2b", "1/3", "2/3", 0.6202], ["O", "6c", 0.1506, 0.8494, 0.3044], ["O", "6c", 0.1583, 0.8417, 0.9279], ["O", "6c", 0.1621, 0.8379, 0.6841], ["O", "6c", 0.4854, 0.5146, 0.5669]]}}, "values": {"formation_energy_eV_per_atom": -2.14, "energy_above_hull_meV_per_atom": 0, "cohesive_energy_eV_per_atom": 5.25, "band_gap_eV": 1.11, "gap_is_direct": true, "least_direct_gap_eV": 1.11, "density_g_per_cm3": 6.31, "volume_Å3_per_atom": 14.04, "magnetic_order": "antiferromagnetic", "kind_of_order_is_decided_in_this_method": true, "net_moment_μB_per_formula_unit": 0.0, "dimensions_of_bonding": 3, "is_polar": true, "nearest_neighbours_Å": {"Ru–O": 1.86, "Na–O": 2.24, "Ba–O": 2.86}, "neighbours": {"Na": "6 O at 2.24 Å [NaO₆ octahedron]", "Ba1, Ba2 and Ba4": "12 O at 2.86 to 3.00 Å", "Ba3": "12 O (6 at 2.91, 3 at 2.95 and 3 at 3.17 Å) [BaO₁₂ cuboctahedron]", "Ru1, Ru2 and Ru3": "6 O at 1.86 to 2.08 Å [RuO₆ octahedron, uneven bonds, angles 78 to 94°]", "O1": "2 Ru at 1.97 and 2.07 Å (83° apart) and 4 Ba (2 at 2.91, 1 at 2.93 and 1 at 3.17 Å)", "O2 and O4": "1 Ru at 1.86 Å, 1 Na at 2.24 Å and 4 Ba at 2.86 to 2.95 Å", "O3": "2 Ru at 1.95 and 2.08 Å (177° apart) and 4 Ba (2 at 2.90, 1 at 2.96 and 1 at 3.00 Å)"}, "shortest_distances_of_other_pairs_Å": {"Ru–Ru": 2.69, "Ba–Ru": 3.46, "Na–Ba": 3.53}, "lowest_mixture_of_other_formulas": [{"formula": "NaBa3Ru2O9", "space_group": "P6_3/mmc", "share_of_atoms": 0.75, "formation_energy_eV_per_atom": -2.115, "structure_is_from": "the Materials Project"}, {"formula": "BaRuO3", "space_group": "P6_3/mmc", "share_of_atoms": 0.25, "formation_energy_eV_per_atom": -2.047, "structure_is_from": "the Materials Project"}], "energy_above_that_mixture_meV_per_atom": -42}, "measured": ["Measured at an unlisted temperature: a = 5.801 Å and c = 19.205 Å (Stitzer et al., Journal of Solid State Chemistry 175, 39, 2003; COD 1535150). The relaxed volume is 0.4% larger. In the measured cell, the relaxed fractional coordinates put every atom within 0.07 Å of its measured place.", "Measured: volume 13.99 Å³/atom (diffraction)."], "notes_on_the_results": {"notes": ["Through its 6 O, Na shares faces with 8 Ba, and corners with 6 Ru. Through its 12 O, each Ba shares faces with 1 to 3 Na, 6 to 7 Ba and 4 to 7 Ru, and corners with 9 to 12 Ba and 0 to 3 Ru. Through its 6 O, Ru1 shares faces with 7 Ba and 1 Ru, and corners with 3 Ba and 3 Ru (Ru–O–Ru 177°). Through its 6 O, Ru2 shares faces with 7 Ba and 1 Ru, and corners with 3 Na and 3 Ba. Through its 6 O, Ru3 shares faces with 8 Ba, and corners with 3 Na and 3 Ru (Ru–O–Ru 177°).", "The relaxed crystal is itself among the listed phases, one from the Materials Project, and the Materials Project or the COD lists a sample in its space group.", "The band gap is direct, at M. The valence bands are as high at L, to within 0.01 eV.", "Without a U, the gap in r²SCAN of a compound with moments on an open d shell can be several times too narrow."]}, "run_times": {"relaxation_and_ground_state": ["The learned potential PET-MAD, first guess at the structure, which DFT may not use (40 atoms): 14 s on 4 vCPUs (AMD EPYC).", "r²SCAN single point, 31 runs (spin-polarised): from 14 s (40 atoms, 32 k-points, light settings) to 48 s (40 atoms, 98 k-points) on 16 vCPUs (AMD EPYC), summing to 12 min.", "r²SCAN single point (40 atoms, 32 k-points, light settings): 30 s on 4 vCPUs (AMD EPYC).", "r²SCAN relaxation (40 atoms, 50 k-points, spin-polarised, 9 steps): 7.7 min on 16 vCPUs (AMD EPYC).", "r²SCAN relaxation, 5 runs (spin-polarised): from 48 s (40 atoms, 50 k-points, 7 steps) to 2.0 min (80 atoms, 24 k-points, 7 steps) on 16 vCPUs (AMD EPYC), summing to 5.8 min.", "r²SCAN single point with band energies, 3 runs (40 atoms, 98 k-points, spin-polarised): from 67 s (bands at 15 k-points) to 1.8 min (bands at 53 k-points) on 16 vCPUs (AMD EPYC), summing to 4.4 min.", "Together these used 8.0 vCPU-hours."]}}